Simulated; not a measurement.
{"material": "amorphous Zr₄₇Y₂₈La₁₈Hf₇ oxide", "family": "amorphous high-κ oxides", "design": {"base": "Zr", "second": "Y", "second_percent": 28, "third": "La", "third_percent": 18, "fourth": "Hf", "fourth_percent": 7, "nitrogen": 0}, "nominal_atomic_percent": {"Hf": 2.53, "La": 6.5, "O": 63.9, "Y": 10.11, "Zr": 16.97}, "method": "One cell of this glass, which learned potentials quenched from the melt and DFT then relaxed. One cell's values scatter about the glass's. Springs kept the hot anions from pairing. So fast a quench leaves more disorder than a real glass has, and the composition may really crystallise or unmix. VASP then calculated the cells in r²SCAN+rVV10 at one k-point, without spin. A cell counts as relaxed if no force is over 0.15 eV/Å. A learned potential proposes how the ions follow a strain or a field, and directions in which it slides are pinned. That can leave one cell's modulus a fifth too high. The moduli are Voigt's averages, an upper bound. Neighbours are counted within 1.32 times the cation's usual distance to its three nearest anions, and their means are over the cations. The mean bond length averages each kind of bond's median. The formation energy is from the elements' crystals and molecules, whose runs had their own cutoff and k-meshes, with no correction. The electrons' responses are plain r²SCAN's. The spectrum is of independent electrons on a finer mesh, with the empty bands raised by HSE06's shift. Tauc's line is fitted where α is 30,000 to 200,000 per cm, and no gap is given where it ends well below the cells' lowest transitions. The index is at 633 nm, from ε∞ in a finite field, with that spectrum's dispersion.", "check_against_measurements": {"summary": "Against measurements on dense films and bulk glasses of oxides and oxynitrides, this method's mean error, and its root-mean-square error in a change, were: density 1% low and 5% (45 cases); Young's modulus 18% low and 21% (29 cases); index 1% high and 3% (34 cases); dielectric constant κ 3% low and 37% (76 cases); Tauc gap 13% low and 23% (31 cases, and 1 with no value). Over amorphous materials of all sorts, they were 1% high and 2% for 50 bond lengths, and 1% high and 13% for 53 coordination numbers. No formation energy or thermal conductivity was compared.", "properties": {"density": {"bar": "met", "least_change_taken_as_resolved": "12%"}, "Young's modulus": {"bar": "missed, with an error in a change of 21% (23% among films), against a bar of 11% and 64% for predicting no change", "least_change_taken_as_resolved": "26%"}, "refractive index": {"bar": "missed, with an error in a change of 4.1% among films, against a bar of 3.5% and 19% for predicting no change", "least_change_taken_as_resolved": "7%"}, "dielectric constant κ": {"bar": "missed, with an error in a change of 37% (45% among films), against a bar of 15% and 90% for predicting no change", "least_change_taken_as_resolved": "57%"}, "Tauc gap": {"bar": "missed, with an error in a change of 23%, against a bar of 9% and 39% for predicting no change", "least_change_taken_as_resolved": "26%"}, "mean bond length": {"bar": "missed, with an error in a change of 2.7% among films, against a bar of 2% and 22% for predicting no change", "least_change_taken_as_resolved": "4%"}, "mean coordination number": {"bar": "missed, with an error in a change of 13% (15% among films), against a bar of 10% and 69% for predicting no change", "least_change_taken_as_resolved": "17%"}}}, "known_limit": "In the comparison with measurements, five of nine films with much La or Zr had a calculated κ of 1.6 to 1.8 times the measured one, though two of LaLuO₃ had a third too little. So a rise in κ that comes from adding either may not be real.", "atoms_in_the_cell": {"Hf": 3, "La": 6, "O": 64, "Y": 10, "Zr": 17}, "density_g_per_cm3": 5.893, "youngs_modulus_gpa": 118.62, "mean_coordination": 6.5, "mean_bond_length_angstrom": 2.25, "formation_energy_ev_per_atom": -3.761, "static_dielectric_constant": 21.782, "refractive_index": 2.097, "tauc_gap_ev": 5.311, "bulk_modulus_gpa": 128.823, "shear_modulus_gpa": 44.047, "electronic_dielectric_constant": 4.262, "hse06_gap_between_levels_at_gamma_ev": 5.152, "failures": [], "structure_from_the_learned_potential": {"cubic_cell_side_angstrom": 11.096, "positions_angstrom": {"Hf": [[4.192, 3.151, 4.453], [8.346, 5.933, 7.621], [5.616, 0.944, 9.89]], "La": [[5.623, 3.937, 1.225], [5.873, 0.262, 2.658], [0.022, 5.504, 5.177], [2.157, 2.235, 10.644], [3.227, 6.814, 3.118], [9.136, 2.427, 5.445]], "O": [[4.217, 8.189, 7.132], [0.415, 3.073, 5.129], [0.892, 10.948, 4.019], [0.526, 1.204, 0.879], [5.871, 2.92, 5.521], [7.315, 1.776, 10.515], [6.745, 9.449, 6.456], [9.765, 9.749, 1.501], [5.836, 10.522, 0.19], [9.846, 1.521, 3.238], [0.465, 10.097, 8.563], [4.904, 10.785, 8.32], [5.137, 2.29, 2.924], [1.898, 7.536, 8.813], [10.227, 6.202, 9.002], [9.609, 9.452, 6.955], [9.959, 3.116, 9.946], [7.969, 5.211, 9.704], [7.598, 10.347, 9.119], [1.329, 4.636, 10.3], [3.201, 8.887, 4.478], [9.828, 7.01, 6.524], [4.883, 10.895, 4.921], [7.943, 3.573, 1.472], [4.432, 2.161, 10.857], [3.675, 5.275, 8.494], [7.963, 0.392, 1.639], [7.782, 0.63, 4.691], [8.641, 4.479, 4.432], [7.586, 8.24, 0.349], [1.637, 8.999, 1.263], [4.664, 8.386, 1.845], [6.842, 4.591, 7.347], [2.076, 3.518, 1.645], [2.433, 6.399, 0.875], [3.542, 10.981, 2.214], [7.339, 6.826, 6.037], [9.528, 4.149, 7.349], [10.026, 8.587, 10.002], [7.779, 7.551, 8.666], [5.802, 2.254, 8.27], [4.488, 5.303, 6.024], [10.095, 9.309, 4.38], [0.761, 6.224, 2.931], [4.11, 8.389, 10.034], [6.877, 5.64, 2.511], [2.572, 10.788, 10.324], [1.189, 8.417, 6.553], [8.282, 1.36, 7.483], [4.455, 4.769, 3.361], [7.401, 9.34, 3.705], [1.217, 2.565, 8.289], [5.473, 7.311, 4.214], [10.74, 0.8, 6.608], [3.412, 2.86, 6.52], [8.974, 7.074, 3.56], [4.971, 5.632, 10.964], [2.226, 11.063, 6.356], [10.549, 3.811, 2.06], [9.914, 6.28, 1.017], [9.644, 0.264, 10.296], [2.646, 1.849, 4.268], [2.204, 6.187, 5.099], [1.085, 5.378, 7.276]], "Y": [[2.761, 9.722, 8.319], [10.675, 8.002, 2.462], [0.832, 2.12, 2.929], [7.936, 3.144, 8.908], [6.257, 0.729, 6.51], [6.69, 7.757, 2.338], [6.025, 8.824, 8.65], [6.404, 5.312, 4.801], [0.378, 10.243, 10.982], [9.377, 2.105, 0.74]], "Zr": [[0.889, 5.053, 1.175], [9.485, 11.027, 8.273], [8.078, 10.205, 0.022], [1.588, 1.977, 6.405], [11.021, 7.945, 8.196], [3.385, 6.431, 10.231], [2.895, 10.831, 4.116], [0.33, 10.104, 5.86], [8.446, 8.379, 5.429], [4.897, 3.963, 7.472], [2.798, 6.465, 6.931], [9.054, 10.824, 3.285], [8.814, 6.893, 10.435], [5.075, 8.817, 5.391], [0.052, 4.25, 8.723], [8.845, 5.02, 2.502], [3.507, 9.539, 0.699]]}}, "structure_relaxed_by_dft": {"cubic_cell_side_angstrom": 11.084, "positions_angstrom": {"Hf": [[4.275, 2.961, 4.361], [8.335, 5.931, 7.602], [5.63, 0.949, 9.862]], "La": [[5.7, 3.843, 1.179], [5.818, 0.045, 2.545], [0.046, 5.495, 5.195], [2.156, 2.242, 10.665], [3.277, 6.713, 3.119], [9.131, 2.438, 5.44]], "O": [[4.19, 8.208, 7.135], [0.438, 3.077, 5.131], [0.85, 10.926, 4.003], [0.516, 1.221, 0.882], [5.918, 2.917, 5.509], [7.275, 1.869, 10.536], [6.716, 9.434, 6.44], [9.756, 9.732, 1.477], [5.884, 10.47, 0.104], [9.812, 1.539, 3.203], [0.447, 10.089, 8.533], [4.879, 10.778, 8.314], [5.254, 2.158, 2.851], [1.867, 7.555, 8.825], [10.212, 6.214, 9.01], [9.582, 9.457, 6.922], [10.011, 3.177, 9.979], [7.944, 5.206, 9.699], [7.577, 10.367, 9.076], [1.422, 4.753, 10.283], [3.185, 8.825, 4.442], [9.81, 7.015, 6.523], [4.847, 10.871, 4.882], [7.999, 3.638, 1.436], [4.421, 2.138, 10.836], [3.687, 5.22, 8.512], [7.947, 0.365, 1.614], [7.831, 0.579, 4.747], [8.667, 4.503, 4.458], [7.555, 8.198, 0.36], [1.531, 9.025, 1.318], [4.704, 8.527, 1.915], [6.881, 4.548, 7.313], [2.067, 3.555, 1.634], [2.323, 6.549, 0.904], [3.456, 10.969, 2.151], [7.337, 6.819, 6.021], [9.568, 4.162, 7.363], [9.904, 8.652, 9.957], [7.727, 7.528, 8.661], [5.811, 2.248, 8.252], [4.561, 5.437, 6.126], [10.067, 9.3, 4.365], [0.751, 6.217, 2.974], [4.064, 8.333, 10.05], [6.866, 5.596, 2.533], [2.529, 10.752, 10.33], [1.177, 8.405, 6.526], [8.278, 1.378, 7.471], [4.48, 4.657, 3.428], [7.366, 9.34, 3.674], [1.288, 2.598, 8.288], [5.461, 7.27, 4.198], [10.742, 0.823, 6.613], [3.452, 2.866, 6.431], [8.937, 7.092, 3.526], [4.795, 5.606, 0.067], [2.218, 11.04, 6.336], [10.553, 3.845, 2.108], [9.94, 6.305, 1.01], [9.62, 0.319, 10.265], [2.628, 1.79, 4.236], [2.26, 6.148, 5.101], [1.099, 5.428, 7.291]], "Y": [[2.744, 9.718, 8.306], [10.718, 8.044, 2.478], [0.823, 2.147, 2.925], [7.962, 3.147, 8.888], [6.275, 0.689, 6.493], [6.697, 7.708, 2.348], [5.98, 8.814, 8.685], [6.402, 5.268, 4.818], [0.343, 10.267, 10.967], [9.358, 2.115, 0.753]], "Zr": [[0.855, 5.101, 1.184], [9.471, 11.018, 8.252], [8.102, 10.146, 11.072], [1.615, 1.976, 6.393], [11.004, 7.947, 8.175], [3.261, 6.348, 10.236], [2.849, 10.765, 4.059], [0.315, 10.102, 5.859], [8.421, 8.386, 5.421], [4.907, 3.949, 7.433], [2.848, 6.462, 6.931], [9.024, 10.826, 3.278], [8.793, 6.883, 10.426], [5.048, 8.789, 5.374], [0.101, 4.279, 8.722], [8.863, 5.066, 2.532], [3.402, 9.444, 0.691]]}}, "run_times": ["melt and quench on the learned potential PET-MAD-S 1.6 (with VASP's single points, to correct its pressure), 6 runs (97 to 102 atoms): 6,697 to 12,566 s each on 4 vCPUs (AMD EPYC).", "r²SCAN+rVV10 relaxation in VASP, 6 runs (97 to 102 atoms): 419 to 1,106 s each on 16 vCPUs (AMD EPYC, Intel Xeon).", "r²SCAN response to a field in VASP, 4 runs (97 to 102 atoms): 1,887 to 3,678 s each on 16 vCPUs (AMD EPYC, Intel Xeon).", "r²SCAN+rVV10 force constants in VASP, 4 runs (97 to 102 atoms): 744 to 1,149 s each on 16 vCPUs (AMD EPYC).", "r²SCAN+rVV10 elastic constants in VASP, 6 runs (97 to 102 atoms): 1,375 to 1,992 s each on 16 vCPUs (AMD EPYC, Intel Xeon).", "HSE06 levels in VASP, 4 runs (97 to 102 atoms): 373 to 691 s each on 16 vCPUs (AMD EPYC, Intel Xeon).", "r²SCAN optical spectrum in VASP, 4 runs (97 to 102 atoms): 933 to 1,239 s each on 16 vCPUs (AMD EPYC)."]}